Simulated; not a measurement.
{"formula": "Nb3Ni5Sb5", "space_group": "C2", "property": "band gap under pressure", "method": {"name": "r²SCAN, from cells of slightly less and more volume with the shape and atoms relaxed, at 0 K", "program": "dft", "known_error": "In our tests of r²SCAN on nine mostly stiff crystals without moments, the gap's dE/d ln V was on average 1.0 eV from the measured one and its dE/dP 7 meV per GPa, though a soft crystal's error per GPa can be many times that."}, "notes": ["The slopes leave out spin–orbit coupling, which can change them."], "caution": "Some of these results are doubtful; see the notes after them.", "values": {"gap_slope_with_pressure_meV_per_GPa": 1.3, "gap_slope_with_log_volume_eV": -0.16, "least_direct_gap_slope_with_log_volume_eV": 0.17, "hydrostatic_bulk_modulus_GPa": 123}, "structure": {"cell": {"a": 13.039, "b": 5.946, "c": 9.236, "beta": 134.72}, "sites": [["Nb", "2a", 0, 0, 0], ["Nb", "4c", 0.1007, 0.5076, 0.7979], ["Ni", "2b", 0, 0.2898, 0.5], ["Ni", "4c", 0.0833, 0.7581, 0.2804], ["Ni", "4c", 0.1939, 0.2419, 0.0853], ["Sb", "2a", 0, 0.4993, 0], ["Sb", "4c", 0.0975, 0.008, 0.7755], ["Sb", "4c", 0.2077, 0.5118, 0.5928]], "relaxed_in": "r²SCAN", "starting_structure": "a calculated one from the Open Quantum Materials Database"}, "ground_state": {"method": "r²SCAN", "program": "dft", "energy_above_hull_meV_per_atom": 0, "band_gap_eV": 0.54, "band_gap_with_spin_orbit_eV": 0.54, "magnetic_order": "none"}, "notes_on_the_results": {"notes": ["With 2% less and more volume (steps of 0.02 in ln V), and the shape and atoms relaxed, the pressure changes by +2.58 and −2.33 GPa, which is a bulk modulus of 123 GPa. Each 1% of volume changes a by 0.37%, b by 0.30% and c by 0.38%, and the angles too.", "The r²SCAN gap changes by +3 meV when squeezed and by −3 meV when stretched, so dE/d ln V is −0.16 eV and dE/dP is 1.3 meV per GPa.", "The least direct gap changes by −4 meV when squeezed and by +3 meV when stretched, so its dE/d ln V is 0.17 eV and its dE/dP is −1.4 meV per GPa.", "A slope of under 1 eV in the volume is within the method's error, so even its sign is unsure.", "The remaining notes are on the crystal's structure and ground state.", "Without spin–orbit coupling, a narrow gap in r²SCAN of a compound of Sb, Te, Hg or Tl can be too wide as well as too narrow."]}, "run_times": {"this_property": ["r²SCAN relaxation in a fixed cell, 7 runs (13 atoms, 160 k-points): from 23 s (3 steps) to 73 s (4 steps) on 16 vCPUs, summing to 5.1 min.", "r²SCAN single point with band energies, 3 runs (13 atoms, 96 k-points, bands at 61 k-points): 11 to 19 s each on 16 vCPUs, summing to 46 s.", "Together these used 94 vCPU-minutes."]}}